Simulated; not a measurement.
{"formula": "NaHSO4·H2O", "space_group": "Cc", "property": "piezoelectric response", "method": {"name": "r²SCAN, from the Berry phases and stresses of strained cells, the Born charges and the vibrations at Γ, at 0 K", "program": "dft", "known_error": "In our tests of r²SCAN on three crystals like wurtzite, d₃₃ was 2 to 20% from the measured one, and a soft crystal's coefficients, or those whose electrons' and atoms' parts largely cancel, can be much further off."}, "notes": ["The H nuclei's zero-point motion is left out, and can change the response greatly where a hydrogen bond is short or a group of atoms turns easily.", "The coefficients are the independent ones of one domain, in Voigt's notation, with x along a and y in the plane of a and b. e is for a held strain, and d for a free crystal. Both change sign in the inverted crystal.", "The remaining notes are on the crystal's structure and ground state.", "The gap in r²SCAN is typically 20 to 30% too narrow, by our tests."], "structure": {"cell": {"a": 7.78, "b": 7.724, "c": 7.972, "beta": 117.27}, "sites": [["Na", "4a", 0, 0.0269, 0], ["H", "4a", 0.0531, 0.2599, 0.2955], ["H", "4a", 0.342, 0.3016, 0.7125], ["H", "4a", 0.3827, 0.0402, 0.4963], ["S", "4a", 0.0174, 0.3818, 0.7487], ["O", "4a", 0.0895, 0.2417, 0.6767], ["O", "4a", 0.1592, 0.4815, 0.3383], ["O", "4a", 0.3399, 0.0321, 0.0749], ["O", "4a", 0.4291, 0.1797, 0.3651], ["O", "4a", 0.4729, 0.3433, 0.7513]], "relaxed_in": "r²SCAN", "starting_structure": "a measured one from the Crystallography Open Database"}, "values": {"largest_longitudinal_e_C_per_m2": 0.37, "largest_longitudinal_d_pC_per_N": 9.6, "largest_shear_d_pC_per_N": 14.7, "size_of_hydrostatic_d_pC_per_N": 6.2, "largest_longitudinal_g_mV_m_per_N": 172, "largest_thickness_coupling_k2_percent": 5.2, "largest_shear_thickness_coupling_k2_percent": 2.3, "largest_clamped_film_e31f_C_per_m2": 0.18, "largest_harvesting_figure_GPa": 0.86, "e_C_per_m2": {"e11": -0.1, "e12": -0.07, "e13": -0.14, "e15": 0.04, "e24": 0.04, "e26": 0.03, "e31": 0.13, "e32": 0.14, "e33": 0.19, "e35": -0.17}, "d_pC_per_N": {"d11": -1.7, "d12": 0.5, "d13": -2.6, "d15": 2.9, "d24": 3.0, "d26": 2.8, "d31": 4.7, "d32": -0.9, "d33": 1.1, "d35": -14.1}, "elastic_constants_GPa": {"C11": 52.7, "C12": 21.1, "C13": 16.5, "C22": 57.2, "C23": 19.4, "C33": 38.7, "C44": 15.2, "C55": 14.8, "C66": 12.8, "C15": 8.2, "C25": -5.0, "C35": -6.5, "C46": -1.6}}, "ground_state": {"method": "r²SCAN", "program": "dft", "energy_above_hull_meV_per_atom": 0, "magnetic_order": "none"}, "notes_on_the_results": {"notes": ["The longitudinal e is largest in size along (x, y, z) = (−0.57, 0.00, 0.82), at +0.37 C/m². Of that, −0.09 comes from the electrons with the atoms held, and +0.46 from the atoms' shifts, to which the vibration at 1037 cm⁻¹ (87% O and 12% S, by kinetic energy) gives +0.30.", "A plate's most nearly longitudinal thickness vibration has a coupling k² of up to 5.2%, with the plate's normal along (x, y, z) = (−0.60, 0.00, 0.80). Along it, the static permittivity with the cell held is 6.0, and the stiffness against stretching is 46 GPa. A shear thickness vibration's k² is up to 2.3%, with the normal along (x, y, z) = (−0.14, 0.00, 0.99). Its motion is along (x, y, z) = (0.94, 0.00, 0.35), with an e of 0.10 C/m² in size and a stiffness at zero field of 9.6 GPa. The static permittivity along that normal is 5.5.", "In a film that its substrate holds in the plane, the transverse coefficient e₃₁,f, which is the charge on its faces for a stretch in the plane, is up to 0.18 C/m² in size, with the film's normal along (x, y, z) = (0.32, 0.00, 0.95). With that normal, e₃₁,f is +0.18 C/m² for a stretch along (x, y, z) = (0.95, 0.00, −0.32), against +0.06 for one across that. Of the +0.18, −0.18 comes from the electrons with the atoms held, and +0.36 from the atoms' shifts, to which the vibration at 1037 cm⁻¹ (87% O and 12% S, by kinetic energy) gives +0.28. The harvesting figure e₃₁,f²/ε is up to 0.86 GPa, with the normal along (x, y, z) = (0.47, 0.00, 0.88), where the film's relative permittivity is 4.3.", "In size, the largest longitudinal d is 9.6 pC/N, along (x, y, z) = (−0.66, 0.00, 0.75). The largest voltage coefficient g of a plate with electrodes on its faces, which is d over the free crystal's permittivity, both along its normal, is 172 mV m/N, along (x, y, z) = (−0.68, 0.00, 0.73). The largest shear coefficient of any cut is 14.7 pC/N in size, with the field along (x, y, z) = (−0.13, 0.00, 0.99), and the shear in a plane that contains the field. The hydrostatic coefficient, which is the polarisation that an equal pressure on all sides gives, is 6.2 pC/N in size."]}, "run_times": {"this_property": ["r²SCAN DFPT Γ-point phonons, permittivity and Born charges with their ground state (20 atoms, 45 k-points, further k-points of its own for the field's response): 33 s on 16 vCPUs (AMD EPYC).", "r²SCAN single point with Berry-phase polarisation, 5 runs (20 atoms, 100 k-points): 12 to 17 s each on 4 vCPUs (AMD EPYC), summing to 72 s.", "r²SCAN single point with Berry-phase polarisation, 4 runs (20 atoms, 100 k-points): 7 to 11 s each on 16 vCPUs (AMD EPYC), summing to 36 s.", "Together these used 23 vCPU-minutes."]}}